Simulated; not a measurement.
{"formula": "CaY2PtO6", "space_group": "P2_1/c", "property": "relaxed structure and formation energy", "method": {"name": "r²SCAN", "program": "our DFT code", "known_error": "On oxides and halides in our tests, it missed measured formation enthalpies by 0.07 eV per atom and volumes by 1% on average. Its competing phases and elements may have used any of our builds. Put on one zero, their energies agreed within 0.13 meV per atom in nine of ten, but about one magnetic run in fifty ended in another state."}, "notes": ["The values with spin–orbit coupling rest on a further run, with no atom moved. All the others leave it out. In our tests on six compounds, our DFT code and VASP differed by 0.01 eV per atom on average in the coupling's effect on the formation energy.", "The hull is built from a list of measured and predicted phases of these elements, in the same method. Most of those were relaxed by a learned potential and then loosely by DFT, which in a few left the potential's cell as it was.", "In our tests the cohesive energies of 22 transition metals missed by 0.4 eV per atom on average, and a compound carries its elements' errors in proportion.", "A label such as O1 counts that element's sites, in the structure's order.", "The formation energy is relative to fcc Ca, hcp Y (ferromagnetic in r²SCAN, unlike the real metal; the moments lower that metal by about 40 meV per Y atom), fcc Pt and O₂ molecules.", "Our list of phases has no other structure of this formula, so none was compared.", "In our tests on compounds of Rh, Ir, Pd, Pt or Au with oxygen or a halogen, the gap in r²SCAN was typically 30 to 50% narrower than HSE06's, which may itself be too wide."], "structure": {"cell": {"a": 5.464, "b": 5.833, "c": 9.645, "beta": 124.56}, "sites": [["Ca", "2a", 0, 0, 0], ["Y", "4e", 0.2663, 0.0662, 0.7436], ["Pt", "2d", 0.5, 0, 0.5], ["O", "4e", 0.1279, 0.0734, 0.2694], ["O", "4e", 0.2555, 0.6775, 0.0589], ["O", "4e", 0.4121, 0.2095, 0.0812]], "relaxed_in": "r²SCAN", "before_relaxation": {"source": "a guess, made by putting other elements into a known structure and scaling its cell", "space_group": "P2_1/c", "cell": {"a": 5.542, "b": 5.809, "c": 9.659, "beta": 124.4}, "sites": [["Ca", "2a", 0, 0, 0], ["Y", "4e", 0.2672, 0.0587, 0.7487], ["Pt", "2d", 0.5, 0, 0.5], ["O", "4e", 0.1512, 0.0478, 0.2666], ["O", "4e", 0.2648, 0.6867, 0.0557], ["O", "4e", 0.3852, 0.2142, 0.0644]]}}, "values": {"formation_energy_eV_per_atom": -2.781, "energy_above_hull_meV_per_atom": 67, "cohesive_energy_eV_per_atom": 6.09, "band_gap_eV": 2.64, "gap_is_direct": false, "least_direct_gap_eV": 2.75, "density_g_per_cm3": 6.68, "volume_Å3_per_atom": 12.66, "magnetic_order": "none", "formation_energy_with_spin_orbit_eV_per_atom": -2.791, "band_gap_with_spin_orbit_eV": 2.58, "least_direct_gap_with_spin_orbit_eV": 2.66, "dimensions_of_bonding": 3, "is_polar": false, "nearest_neighbours_Å": {"Pt–O": 2.01, "Ca–O": 2.22, "Y–O": 2.24}, "neighbours": {"Ca": "6 O (2 at 2.22, 2 at 2.27 and 2 at 2.32 Å) [CaO₆ octahedron, angles 83 to 97°]", "Y": "8 O at 2.24 to 3.00 Å [1 more O at 3.48 Å]", "Pt": "6 O (2 at 2.01, 2 at 2.03 and 2 at 2.04 Å) [PtO₆ octahedron, angles 86 to 94°]", "O1": "1 Pt at 2.03 Å, 2 Y at 2.24 and 2.29 Å and 1 Ca at 2.32 Å", "O2": "1 Pt at 2.01 Å, 1 Ca at 2.22 Å and 3 Y (1 at 2.25, 1 at 2.65 and 1 at 2.76 Å)", "O3": "1 Pt at 2.04 Å, 3 Y (1 at 2.27, 1 at 2.49 and 1 at 3.00 Å) and 1 Ca at 2.27 Å"}, "shortest_distances_of_other_pairs_Å": {"Ca–Y": 3.19, "Y–Pt": 3.25, "Y–Y": 3.83, "Ca–Pt": 3.97}, "lowest_mixture_of_other_formulas": [{"formula": "Y2Pt2O7", "space_group": "Fd-3m", "share_of_atoms": 0.458, "formation_energy_eV_per_atom": -2.247, "structure_is_from": "the Materials Project"}, {"formula": "Y2O3", "space_group": "Ia-3", "share_of_atoms": 0.292, "formation_energy_eV_per_atom": -3.871, "structure_is_from": "the Materials Project"}, {"formula": "Ca6PtO8", "space_group": "Fm-3m", "share_of_atoms": 0.25, "formation_energy_eV_per_atom": -2.756, "structure_is_by_analogy": true}], "energy_above_that_mixture_meV_per_atom": 67}, "notes_on_the_results": {"notes": ["DFT reaches this structure both by itself and after a learned potential has taken the relaxation's first steps. No distortion of lower symmetry was looked for, except any that an order of spins or orbitals brings, so the crystal may be unstable against one.", "Through its 6 O, Ca shares faces with 2 Y, edges with 4 Y, and corners with 2 Y and 6 Pt. Through its 8 O, Y shares faces with 1 Ca and 1 Pt, edges with 2 Ca, 4 Y and 2 Pt, and corners with 1 Ca, 6 Y and 1 Pt. Through its 6 O, Pt shares faces with 2 Y, edges with 4 Y, and corners with 6 Ca and 2 Y.", "No moments survive from a start with parallel spins.", "The band gap is indirect, from the zone-boundary point k = (0.5, 0, −1) to the zone-boundary point k = (0.5, 0.5, −0.5). The least direct gap lies at the zone-boundary point k = (0.5, 0.5, −0.5). Here k is in the reciprocal axes of the conventional cell."]}, "run_times": {"relaxation_and_ground_state": ["The learned potential PET-MAD, first guess at the structure, which DFT may not use (20 atoms): 10 s on 4 vCPUs (Intel Xeon).", "Our DFT code, r²SCAN single point, 3 runs (20 atoms): from 6 s (24 k-points) to 20 s (36 k-points, spin-polarised) on 4 vCPUs (AMD EPYC), summing to 45 s.", "Our DFT code, r²SCAN single point (20 atoms, 150 k-points): 10 s on 16 vCPUs (AMD EPYC).", "Our DFT code, r²SCAN relaxation (20 atoms, 36 k-points, 7 steps): 18 s on 16 vCPUs (AMD EPYC).", "Our DFT code, r²SCAN relaxation (20 atoms, 24 k-points, 5 steps): 18 s on 4 vCPUs (AMD EPYC).", "Our DFT code, r²SCAN single point with band energies, 2 runs (20 atoms, 36 k-points): 10 s (bands at 34 k-points) and 13 s (bands at 93 k-points) on 16 vCPUs (AMD EPYC).", "Our DFT code, r²SCAN+SOC single point with band energies (20 atoms, 24 k-points, bands at 14 k-points): 19 s on 16 vCPUs (AMD EPYC).", "Together these used 24 vCPU-minutes."]}}